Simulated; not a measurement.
{"formula": "LiUSiO5", "space_group": "C2/c", "property": "magnetic ground state among collinear orders", "method": {"name": "r²SCAN+U (U = 1 eV on uranium)", "program": "dft", "known_error": "On oxides and halides of Ce and uranium we have tested it on only two measured magnets, which are too few to give its error."}, "notes": ["The moments are spins alone, and a site's is that within a sphere whose radius is about 0.4 of its atom's shortest bond.", "The values with spin–orbit coupling rest on a further run, with no atom moved and the spins started along c. All the others leave it out. A small change in an actinide's spin doesn't show that the coupling matters little.", "The moments on uranium are the spins alone, without the orbital moment, which opposes the spin and is usually as large or larger. The real moments on uranium, and their order, may be quite different, or they may vanish.", "In our tests on UO₂, CeO₂ and CeF₃, the gap in r²SCAN+U was about 1 to 3 eV too narrow (against the measured gaps in Chen and Kaltsoyannis, J. Phys. Chem. C 126, 11426, 2022; Lukens et al., Chemical Science, 2023; and Itoh et al., Journal of Luminescence, 2009).", "With spin–orbit coupling a gap in r²SCAN+U is usually too narrow, so it needn't be nearer the real one than the gap without."], "caution": "Some of these results are doubtful; see the notes after them.", "values": {"magnetic_order": "antiferromagnetic", "kind_of_order_is_decided_in_this_method": true, "net_moment_μB_per_formula_unit": 0.0, "site_moments_μB": {"U": [0.9, -0.9]}, "with_spin_orbit": {"sizes_of_spin_moments_μB": {"U": 0.84}}, "without_it_on_the_same_k_points": {"sizes_of_spin_moments_μB": {"U": 0.9}}, "list_of_orders": [{"order": "spins opposed in all of the U–U pairs at 3.96 Å, all at 5.71 Å and none at 5.73 Å", "energy_meV_per_magnetic_atom": -4.0}, {"order": "the ground state's order (spins opposed in all of the U–U pairs at 3.96 Å, none at 5.71 Å and all at 5.73 Å)", "energy_meV_per_magnetic_atom": -3.8}, {"order": "spins opposed in all of the U–U pairs at 3.96 Å, half at 5.71 Å and half at 5.73 Å", "energy_meV_per_magnetic_atom": -3.4}, {"order": "spins opposed in half of the U–U pairs at 3.96 Å, all at 5.71 Å and half at 5.73 Å", "energy_meV_per_magnetic_atom": -2.0}, {"order": "parallel spins", "energy_meV_per_magnetic_atom": 0}]}, "structure": {"cell": {"a": 7.905, "b": 8.236, "c": 7.916, "beta": 119.57}, "sites": [["Li", "4e", 0, 0.3262, 0.25], ["U", "4a", 0, 0, 0], ["Si", "4e", 0, 0.6378, 0.25], ["O", "4e", 0, 0.0934, 0.25], ["O", "8f", 0.0102, 0.2483, 0.587], ["O", "8f", 0.1833, 0.4884, 0.8475]], "relaxed_in": "r²SCAN+U (U = 1 eV on uranium)", "starting_structure": "a calculated one from the Alexandria database"}, "ground_state": {"method": "r²SCAN+U", "program": "dft", "energy_above_hull_meV_per_atom": 17}, "notes_on_the_results": {"notes": ["By their coarse meshes of k-points, the list's energies can be several meV off.", "Spins are opposed in all of the U–U pairs at 3.96 Å and in none at 5.71 Å. The spins form alternating (001) layers, 3.4 Å apart.", "This is the lowest state found from nine collinear starts. The list's distances and energies, per U, are from rougher runs with fewer k-points, on the structure relaxed from parallel spins. With the full k-points, and relaxed only where that promised a gain, this state lies 3.8 meV per U below parallel spins. Relaxing this order promised next to no gain, so its structure is the one to which the parallel start relaxed. The order that is lowest in the list has no final run to set against this one, so the pattern of the opposed spins is in doubt. The list leaves out further states, from −2.0 up.", "The electrons with a U may settle in several states, and this is the lowest that a search found in this cell."]}}